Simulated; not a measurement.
{"formula": "Pd6CuAl5", "space_group": "Immm", "property": "Bader charges", "method": {"name": "r²SCAN, with Bader's analysis of the density", "program": "our DFT code", "known_error": "In our tests on over 100 crystals, our DFT code's and VASP's mean charges of an element differed by 0.01 e in the median, and by about 0.3 e at most, in perchlorates, where our DFT code's match a calculation with all the electrons."}, "notes": ["Sites are numbered by element in the order of the structure's list, and are given only where an element's atoms differ by 0.05 e or more.", "A Bader charge is not an oxidation state: in a salt it's usually smaller, and in an alloy it also counts how the atoms share the space.", "Our own script averages the atoms' charges, and gives any maximum of the density on a bond between two like atoms of a non-metal or metalloid to those atoms.", "Electrons between the atoms, as in an electride, count as an atom's unless the density has a maximum there."], "structure": {"cell": {"a": 4.283, "b": 6.102, "c": 12.865}, "sites": [["Pd", "4g", 0, 0.257, 0], ["Pd", "8l", 0, 0.2468, 0.3304], ["Cu", "2b", 0, 0.5, 0.5], ["Al", "2c", 0.5, 0.5, 0], ["Al", "4i", 0, 0, 0.1618], ["Al", "4j", 0.5, 0, 0.3331]], "relaxed_in": "r²SCAN", "starting_structure": "a calculated one from the Alexandria database"}, "values": {"mean_charges_e": {"Pd": -1.56, "Cu": 0.15, "Al": 1.84}, "charges_of_unlike_sites_e": {"Pd1": -1.5, "Pd2": -1.59, "Al1": 1.85, "Al2": 1.81, "Al3": 1.88}, "mean_basin_volumes_Å3": {"Pd": 20.7, "Cu": 11.7, "Al": 6.5}}, "ground_state": {"method": "r²SCAN", "program": "our DFT code", "energy_above_hull_meV_per_atom": 23, "magnetic_order": "none"}, "run_times": {"this_property": ["Our DFT code, r²SCAN single point with Bader charges (12 atoms, 540 k-points): 42 s on 4 vCPUs (AMD EPYC)."]}}